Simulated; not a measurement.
{"formula": "Rh3P2", "space_group": "P-4m2", "property": "surface energy and work function", "of": {"face": "(1 0 0)", "terminations": ["RhP, with Rh2P at 1.67 Å beneath it as cut", "Rh2P, with RhP at 1.67 Å beneath it as cut"]}, "method": {"name": "r²SCAN on a slab", "program": "dft", "known_error": "In our r²SCAN tests, work functions were 0.2 eV too low on average and up to 0.7 (37 faces of 16 crystals), and five elements' mean surface energies within 21% of measurement; compounds' are untested."}, "notes": ["The surface stress is rough: in our test on one face of a metal, it went from 0.8 to 1.9 N/m with the mesh and the thickness.", "The cut breaks 24.1 Rh–P (2.31 to 2.47 Å) and 14.5 Rh–Rh (2.83 to 2.88 Å) bonds per nm², for the two new faces together.", "The slab's two sides differ, so its energy and stress are their means, and any pair of numbers is in the order of the terminations.", "The slab is bare and stoichiometric. A learned potential (PET-OMat) chose its cut and starting positions, from which r²SCAN relaxed it, with its middle held. A reconstruction may have been missed, and no other thickness was tried."], "values": {"mean_surface_energy_J_per_m2": 1.71, "work_function_eV": [4.76, 4.89], "mean_tensile_surface_stress_averaged_over_directions_N_per_m": 0.5, "outer_atoms_move_out_from_slab_middle_A": [{"Rh": -0.1, "P": -0.16}, {"Rh": {"least": -0.19, "greatest": 0.08}, "P": -0.21}]}, "structure": {"cell": {"a": 3.344, "c": 6.207}, "sites": [["Rh", "1a", 0, 0, 0], ["Rh", "2g", 0, 0.5, 0.3683], ["P", "2g", 0, 0.5, 0.7442]], "relaxed_in": "r²SCAN", "starting_structure": "a calculated one from the Materials Project", "slab": {"atoms": 25, "thickness_A": 16.7, "surface_cell": {"a": 3.34, "b": 6.21, "gamma": 90.0}}}, "ground_state": {"method": "r²SCAN", "program": "dft", "energy_above_hull_meV_per_atom": 67, "magnetic_order": "none"}, "notes_on_the_results": {"notes": ["Another cut of this face gives 1.61 J/m²."]}, "run_times": {"this_property": ["The learned potential PET-OMat, first guess at the structure, which DFT may not use (5 atoms): 11 s on 4 vCPUs (AMD EPYC).", "The learned potential PET-OMat, screening and relaxations of candidate slabs, 3 runs (at most 112 atoms): from 28 s (1 face) to 2.7 min (12 faces) on 16 vCPUs, summing to 4.1 min.", "r²SCAN relaxation in a fixed cell, 4 runs (cell with vacuum): from 10 s (15 atoms, 121 k-points, 4 steps) to 2.0 min (50 atoms, 36 k-points, 5 steps) on 16 vCPUs (AMD EPYC), summing to 4.7 min.", "r²SCAN single point, 4 runs: from 22 s (10 atoms, 1,620 k-points) to 2.5 min (50 atoms, 81 k-points, cell with vacuum) on 16 vCPUs (AMD EPYC), summing to 5.1 min.", "r²SCAN single point, 4 runs: from 20 s (5 atoms, 3,179 k-points) to 2.3 min (5 atoms, 4,320 k-points) on 4 vCPUs (AMD EPYC), summing to 3.8 min.", "Together these used 4.0 vCPU-hours.", "These runs were for 4 cuts of its faces together."]}}